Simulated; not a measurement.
{"material": "amorphous SiO₂/largely crystalline HfO₂ with an oxide layer of 50% Ga and 50% Yb", "family": "dipole layers between amorphous silica and largely crystalline hafnia", "design": {"dopant": "Ga", "codopant": "Yb", "share": 50}, "added_cations_1e14_per_cm2": {"Ga": 3.63, "Yb": 3.63}, "method": "Learned potentials made this structure. NEP89 quenched the two films, and PET-MAD relaxed them, and then, with every mass set to 25 u, melted the middle of the stack at 5000 K, held it at 3200 K for 4.5 ps, cooled it to 1400 K in 9 ps and then to 100 K, and relaxed it. r²SCAN in VASP at 420 eV (PAW, Γ point, dipole correction) then relaxed it for up to 12 steps, towards 0.12 eV/Å. Atoms tagged 0 stayed where the potentials put them, and those tagged 2 moved as one body. A threshold shift is the vacuum step of a blank, which is the same stack with a layer of HfO₂, less this stack's. The learned potential is poor for open 4f shells, so it melted Lu in place of Yb, and only the DFT relaxation tells the two apart. There Yb is trivalent, with its 4f electrons held in the core, so their levels are left out of the gap. Our DFT code has no PAW file of Eu, Gd or Yb with 4f in the core, so VASP calculated these cells. The undoped ones are our DFT code's.", "check_against_measurements": "This method missed its check: for six elements, differences between mean shifts were 0.32 V off, where 0.25 was allowed and predicting no change gives 0.44. That supports a large change's direction, and not its size. The other quantities are unchecked. No measured shift was compared for Ga. No measured shift was compared for Yb.", "limits": "There is no silicon channel, gate metal or fixed charge, and the layer was put at the interface by hand. The potentials have no explicit long-range electrostatics. PET-MAD's energies favour large dipoles more than r²SCAN's do, so it probably exaggerates differences between layers. The slab's free faces can set its gap. The melt's height is fixed by an assumed volume for each oxide, which the added thickness mostly repeats.", "note": "This is one small glass. Its step scatters from glass to glass by 0.6 to 1.2 V, depending on the layer, so only the mean of many is a prediction. A state's shares are of its weight inside VASP's PAW spheres, and another division would give other shares.", "zero_of_the_shifts": "The blank only adds HfO₂ to HfO₂, which should shift nothing, yet its vacuum step lies 0.26 ± 0.05 V from that of the stack with no layer, for an unknown cause. So the zero of these shifts is unsure by about that much, and those from the blank were mostly more negative than the measured ones.", "threshold_shift_of_all_cells_V": {"mean": 0.029, "standard_error": 0.077, "cells": 128, "mean_from_the_stack_with_no_layer": 0.294}, "r2SCAN": {"vacuum_step_hafnia_less_silica_eV": -0.758, "slab_gap_eV": 3.135, "highest_filled_state_shares": {"Si": 0.01, "O": 0.92, "Hf": 0.01, "Ga": 0.02, "Yb": 0.04}, "lowest_empty_state_shares": {"Si": 0.46, "O": 0.54, "Hf": 0.0, "Ga": 0.0, "Yb": 0.0}, "threshold_shift_V": -1.037, "largest_force_left_eV_per_angstrom": 0.428, "dopants": {"Ga": {"effective_coordination_number": 3.73, "oxygen_bond_angstrom": 1.835, "share_of_its_oxygens_on_Si": 0.44, "share_of_its_oxygens_on_Hf": 0.5}, "Yb": {"effective_coordination_number": 5.18, "oxygen_bond_angstrom": 2.193, "share_of_its_oxygens_on_Si": 0.3, "share_of_its_oxygens_on_Hf": 0.7}}, "Si_O_Si_bridges": 41, "oxygens_on_one_Si": 13, "O_O_bonds": 0}, "structure_from_the_learned_potentials": {"cell_angstrom": [10.5, 10.5, 29.0], "elements": "Si O O Si O O Si O O O O O O O O O O O Si Si O Si O O O O Si Si O O Si O O Si Si O Si O Si Si O O O O Si Si O O O O O O O Si Si O O O Si Si Si O O Si O O O Si O O O Si O O O O Hf O O O O Hf O O O O Hf O O O O O O Hf O Hf O O Hf O O O O Hf Hf Hf Hf Hf O Hf Hf Hf Hf O Hf Hf Hf O Hf O O O O Hf O Hf O O O O O O O O O O Hf O O Hf O Hf O O Ga O O O O O O Yb O Yb O O Ga O Yb O O Ga Ga Yb", "tags": "00100110100011011001000010011011101100100111100001101101110010010111010111121121111211222212122221221222112121112122112211122111221212221122211211111111111111111111", "positions_angstrom": [[9.808, 4.388, 6.097], [6.827, 3.411, 7.891], [9.676, 6.439, 12.018], [0.954, 9.727, 6.544], [6.502, 7.398, 5.548], [4.922, 6.698, 9.988], [3.047, 4.505, 9.266], [2.878, 5.903, 8.453], [8.58, 7.353, 9.863], [0.759, 0.532, 5.558], [5.803, 4.938, 6.1], [9.678, 7.114, 7.552], [5.377, 5.296, 12.551], [4.502, 0.318, 11.339], [9.866, 4.404, 7.712], [3.052, 8.331, 9.344], [9.199, 0.987, 14.882], [4.779, 7.23, 7.385], [6.358, 0.833, 6.532], [8.807, 0.108, 11.277], [8.28, 4.0, 5.702], [10.03, 7.358, 5.989], [0.396, 3.266, 5.604], [7.738, 0.859, 7.431], [6.081, 4.441, 10.274], [0.888, 8.255, 5.863], [6.811, 3.658, 6.294], [9.694, 7.698, 11.005], [1.984, 10.055, 11.026], [4.859, 0.7, 7.248], [0.133, 4.06, 9.018], [2.801, 7.792, 12.047], [5.67, 2.404, 12.261], [3.263, 0.778, 7.683], [5.811, 3.318, 9.151], [3.408, 4.813, 10.806], [3.914, 7.117, 8.728], [10.159, 9.804, 7.566], [5.868, 1.212, 11.248], [6.037, 6.415, 6.743], [4.265, 3.652, 8.71], [0.229, 4.216, 12.959], [5.996, 1.832, 9.728], [1.648, 3.702, 8.988], [4.949, 5.405, 11.001], [0.844, 1.93, 6.409], [7.196, 6.24, 7.902], [6.655, 10.052, 5.551], [10.175, 5.834, 5.422], [2.441, 2.156, 11.37], [10.008, 4.384, 10.379], [2.39, 1.992, 6.972], [0.679, 7.861, 10.39], [3.019, 0.777, 10.818], [7.415, 8.677, 5.945], [9.13, 9.057, 11.622], [9.758, 0.907, 12.299], [3.169, 1.01, 9.229], [9.21, 0.554, 8.078], [8.287, 7.394, 8.32], [10.383, 0.668, 13.85], [6.299, 2.237, 5.688], [8.869, 8.301, 5.301], [2.17, 8.462, 10.749], [10.222, 1.77, 7.609], [8.214, 4.178, 12.114], [7.214, 0.332, 11.488], [4.777, 1.861, 16.589], [7.6, 8.695, 7.588], [9.131, 0.495, 9.693], [2.43, 9.941, 7.212], [9.624, 4.817, 11.971], [8.125, 0.524, 17.964], [6.638, 3.503, 14.543], [4.43, 6.029, 17.992], [6.24, 9.16, 23.688], [6.342, 4.598, 18.209], [2.823, 0.339, 19.967], [2.742, 9.163, 23.69], [0.994, 3.009, 17.962], [9.913, 8.092, 19.665], [2.754, 9.687, 18.055], [8.122, 5.671, 18.096], [4.487, 6.757, 21.685], [2.371, 8.974, 16.182], [4.729, 3.104, 17.746], [4.485, 2.76, 23.262], [9.738, 6.721, 23.646], [0.989, 9.482, 21.876], [2.738, 3.908, 23.699], [2.634, 4.692, 16.083], [6.236, 1.467, 23.632], [4.028, 2.327, 15.314], [2.739, 0.097, 22.156], [0.981, 1.512, 21.676], [6.241, 0.098, 22.159], [4.484, 1.507, 21.676], [4.241, 6.674, 14.853], [9.74, 0.101, 22.162], [9.74, 9.165, 23.694], [9.741, 5.546, 20.072], [4.49, 9.48, 21.87], [7.989, 1.511, 21.68], [4.49, 8.014, 23.266], [0.996, 1.715, 19.512], [9.532, 9.645, 18.397], [0.986, 2.759, 23.266], [9.811, 4.238, 18.015], [6.233, 3.908, 23.689], [0.915, 6.75, 19.609], [8.151, 6.929, 19.604], [7.929, 1.847, 19.53], [7.991, 8.014, 23.267], [2.579, 4.292, 13.644], [6.237, 5.348, 22.165], [2.737, 5.349, 22.172], [4.264, 7.117, 19.608], [2.802, 2.862, 19.741], [0.989, 8.016, 23.271], [9.737, 1.469, 23.637], [9.863, 8.565, 16.818], [9.698, 0.401, 20.083], [2.373, 8.07, 19.174], [9.739, 5.351, 22.173], [7.992, 6.76, 21.684], [1.058, 4.902, 14.96], [9.68, 2.872, 19.625], [6.18, 0.452, 19.846], [7.989, 4.234, 21.879], [7.993, 9.482, 21.874], [6.213, 6.002, 19.908], [2.739, 6.72, 23.642], [1.07, 6.906, 14.763], [2.735, 1.466, 23.627], [0.988, 4.235, 21.884], [6.242, 6.718, 23.637], [6.261, 9.896, 17.807], [7.595, 8.629, 18.726], [4.484, 4.231, 21.874], [7.987, 2.762, 23.266], [9.736, 3.91, 23.698], [4.495, 1.829, 19.612], [6.224, 3.074, 19.782], [0.985, 6.762, 21.688], [1.758, 2.906, 12.834], [7.874, 3.188, 17.781], [1.094, 1.726, 14.0], [9.911, 4.105, 15.967], [5.945, 8.547, 16.43], [0.511, 9.645, 14.054], [0.929, 0.112, 18.158], [2.845, 7.941, 14.116], [4.182, 0.703, 17.687], [8.003, 2.443, 15.689], [6.24, 1.175, 16.46], [0.831, 5.66, 17.968], [0.565, 8.601, 15.553], [4.684, 8.864, 18.748], [2.689, 4.373, 18.132], [6.044, 5.198, 16.324], [2.73, 5.685, 20.05], [5.296, 6.878, 16.313], [6.622, 3.84, 12.779], [4.447, 4.396, 14.738]]}, "structure_after_r2SCAN": {"cell_angstrom": [10.5, 10.5, 29.0], "elements": "Si O O Si O O Si O O O O O O O O O O O Si Si O Si O O O O Si Si O O Si O O Si Si O Si O Si Si O O O O Si Si O O O O O O O Si Si O O O Si Si Si O O Si O O O Si O O O Si O O O O Hf O O O O Hf O O O O Hf O O O O O O Hf O Hf O O Hf O O O O Hf Hf Hf Hf Hf O Hf Hf Hf Hf O Hf Hf Hf O Hf O O O O Hf O Hf O O O O O O O O O O Hf O O Hf O Hf O O Ga O O O O O O Yb O Yb O O Ga O Yb O O Ga Ga Yb", "tags": "00100110100011011001000010011011101100100111100001101101110010010111010111121121111211222212122221221222112121112122112211122111221212221122211211111111111111111111", "positions_angstrom": [[9.808, 4.388, 6.097], [6.827, 3.411, 7.891], [9.572, 6.59, 12.055], [0.954, 9.727, 6.544], [6.502, 7.398, 5.548], [4.929, 6.754, 9.987], [3.052, 4.509, 9.277], [2.878, 5.903, 8.453], [8.552, 7.468, 9.865], [0.759, 0.532, 5.558], [5.803, 4.938, 6.1], [9.678, 7.114, 7.552], [5.401, 5.419, 12.551], [4.482, 0.429, 11.417], [9.866, 4.404, 7.712], [3.031, 8.34, 9.32], [9.235, 1.407, 14.852], [4.779, 7.23, 7.385], [6.358, 0.833, 6.532], [8.803, 0.225, 11.293], [8.28, 4.0, 5.702], [10.03, 7.358, 5.989], [0.396, 3.266, 5.604], [7.738, 0.859, 7.431], [6.085, 4.493, 10.268], [0.888, 8.255, 5.863], [6.811, 3.658, 6.294], [9.655, 7.82, 11.016], [1.978, 10.141, 10.998], [4.859, 0.7, 7.248], [0.128, 4.191, 9.052], [2.738, 7.886, 12.018], [5.748, 2.494, 12.331], [3.263, 0.778, 7.683], [5.817, 3.349, 9.163], [3.438, 4.85, 10.806], [3.914, 7.117, 8.728], [10.159, 9.804, 7.566], [5.87, 1.294, 11.311], [6.037, 6.415, 6.743], [4.265, 3.652, 8.71], [0.265, 4.47, 12.962], [5.98, 1.878, 9.774], [1.623, 3.75, 9.04], [4.967, 5.467, 11.0], [0.844, 1.93, 6.409], [7.196, 6.24, 7.902], [6.655, 10.052, 5.551], [10.175, 5.834, 5.422], [2.466, 2.273, 11.386], [10.002, 4.618, 10.383], [2.39, 1.992, 6.972], [0.634, 7.948, 10.366], [3.013, 0.881, 10.832], [7.415, 8.677, 5.945], [9.151, 9.187, 11.653], [9.728, 1.114, 12.261], [3.194, 1.034, 9.232], [9.21, 0.554, 8.078], [8.287, 7.394, 8.32], [10.387, 0.998, 13.807], [6.299, 2.237, 5.688], [8.869, 8.301, 5.301], [2.133, 8.539, 10.7], [10.222, 1.77, 7.609], [8.239, 4.216, 12.136], [7.207, 0.4, 11.52], [4.713, 2.537, 16.517], [7.6, 8.695, 7.588], [9.111, 0.529, 9.69], [2.43, 9.941, 7.212], [9.598, 4.967, 11.99], [8.131, 1.32, 17.828], [6.621, 3.881, 14.672], [4.353, 6.792, 17.895], [6.189, 10.016, 23.594], [6.341, 5.35, 18.09], [2.754, 1.138, 19.906], [2.691, 10.019, 23.596], [0.969, 3.756, 17.902], [9.868, 8.873, 19.596], [2.688, 10.421, 17.997], [8.101, 6.422, 18.01], [4.435, 7.613, 21.591], [2.306, 9.546, 16.233], [4.725, 3.822, 17.62], [4.434, 3.616, 23.168], [9.687, 7.577, 23.553], [0.937, 10.338, 21.782], [2.687, 4.764, 23.605], [2.63, 5.313, 15.99], [6.185, 2.323, 23.538], [3.988, 2.959, 15.21], [2.688, 0.953, 22.062], [0.93, 2.368, 21.583], [6.189, 0.954, 22.066], [4.433, 2.363, 21.582], [4.184, 7.355, 14.716], [9.689, 0.958, 22.068], [9.689, 10.021, 23.6], [9.688, 6.357, 20.005], [4.438, 10.336, 21.777], [7.938, 2.367, 21.586], [4.439, 8.87, 23.172], [0.97, 2.486, 19.432], [9.509, 10.416, 18.328], [0.935, 3.616, 23.173], [9.788, 4.984, 17.906], [6.182, 4.764, 23.595], [0.862, 7.528, 19.534], [8.117, 7.698, 19.51], [7.896, 2.632, 19.434], [7.94, 8.87, 23.173], [2.611, 4.687, 13.574], [6.186, 6.204, 22.072], [2.686, 6.205, 22.078], [4.205, 7.873, 19.519], [2.787, 3.651, 19.642], [0.938, 8.872, 23.178], [9.685, 2.325, 23.543], [9.806, 9.198, 16.846], [9.631, 1.202, 19.994], [2.327, 8.838, 19.138], [9.687, 6.207, 22.079], [7.941, 7.616, 21.59], [1.079, 5.392, 14.84], [9.637, 3.661, 19.523], [6.15, 1.249, 19.749], [7.938, 5.09, 21.785], [7.942, 10.338, 21.78], [6.169, 6.79, 19.797], [2.688, 7.577, 23.549], [1.051, 7.397, 14.75], [2.683, 2.322, 23.533], [0.937, 5.091, 21.79], [6.191, 7.574, 23.543], [6.199, 10.593, 17.776], [7.579, 9.42, 18.671], [4.433, 5.087, 21.78], [7.936, 3.618, 23.172], [9.685, 4.767, 23.605], [4.454, 2.612, 19.517], [6.179, 3.859, 19.672], [0.933, 7.618, 21.595], [1.883, 3.21, 12.84], [7.841, 3.937, 17.696], [1.162, 1.978, 13.914], [9.966, 4.717, 15.906], [5.864, 9.248, 16.416], [0.507, 9.972, 14.023], [0.882, 0.865, 18.103], [2.707, 8.522, 13.991], [4.064, 1.451, 17.635], [8.026, 2.806, 15.782], [6.147, 1.77, 16.425], [0.796, 6.401, 17.915], [0.542, 9.037, 15.62], [4.625, 9.638, 18.723], [2.646, 5.148, 18.051], [5.985, 5.922, 16.224], [2.679, 6.472, 19.972], [5.183, 7.593, 16.222], [6.65, 3.95, 12.885], [4.462, 5.05, 14.677]]}, "run_times": ["melt and quench of 2 cells with the learned potential PET-MAD, 64 runs (164 atoms): 2,583 to 5,877 s each on 4 vCPUs (AMD EPYC, Intel Xeon).", "r²SCAN relaxation in VASP, 128 runs (164 atoms): 961 to 6,635 s each on 16 vCPUs (AMD EPYC, Intel Xeon).", "HSE06 single point in VASP, 4 runs (164 atoms): 1,147 to 1,885 s each on 16 vCPUs (AMD EPYC, Intel Xeon)."]}